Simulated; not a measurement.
{"formula": "C20H28N8Na2NiO6", "space_group": "P-1", "property": "surface energy and band edges", "of": {"face": "(1 0 1)", "termination": "2 H, with C2NH2 (out of C4ONH5) at 0.89 Å, NH2 at 1.60 Å, C at 1.94 Å, H at 2.42 Å, C at 2.81 Å, NH2 at 3.14 Å, C2OH3 (out of C4ONH5) at 3.42 Å, C2N at 3.73 Å, C2OH at 4.09 Å and O at 4.55 Å beneath it as cut"}, "method": {"name": "r²SCAN+rVV10 on a slab, with HSE06 for the band edges that are marked so", "program": "dft", "known_error": "Magnets with a gap are untested, and on ten faces of other crystals ionisation energies were on average 0.8 eV too low in r²SCAN and 0.4 eV off in HSE06, and up to 1.7 and 1.1 too low."}, "notes": ["The slab was started in the crystal's magnetic order, and no other was tried at the face.", "The band edges are the crystal's own, and leave out the face's states in the gap.", "Layers, chains or molecules can stay where the learned potential left them, with forces under the limit, so the outer atoms' moves are unsure.", "The moments are sizes, for each element's outermost atoms, however deep those lie. Each is within a sphere whose radius is about 0.4 of its atom's shortest bond, so a change in that bond at the face changes the value by that alone.", "The cut isn't flat, but goes round some atoms.", "The cut breaks 1.8 Ni–N (2.05 Å) bonds per nm², for the two new faces together.", "The slab's atoms weren't shaken in DFT, so any distortion that orders the orbitals at the face may have been missed. In our tests with a U on six faces whose ions have a choice of orbitals, shaking lowered two surface energies, by 12 and 23%.", "The slab is bare and stoichiometric. A learned potential (PET-OMat) chose its cut and starting positions, from which r²SCAN+rVV10 relaxed it, with its middle held. A reconstruction may have been missed.", "The remaining notes are on the crystal's structure and ground state.", "Without a U, the gap in r²SCAN+rVV10 of a compound with moments on an open d shell can be several times too narrow.", "r²SCAN+rVV10 can choose the wrong magnetic order, or give one to a crystal that really has none."], "caution": "Some of these results are doubtful; see the notes after them.", "structure": {"cell": {"a": 7.53, "b": 9.222, "c": 9.886, "alpha": 66.7, "beta": 90.07, "gamma": 89.5}, "sites": [["Na", "2i", 0.0236, 0.3718, 0.913], ["Ni", "1a", 0, 0, 0], ["C", "2i", 0.1442, 0.7966, 0.3256], ["C", "2i", 0.1523, 0.6018, 0.5583], ["C", "2i", 0.1572, 0.2735, 0.2235], ["C", "2i", 0.2277, 0.0879, 0.4711], ["C", "2i", 0.2831, 0.8777, 0.8702], ["C", "2i", 0.3097, 0.3672, 0.3912], ["C", "2i", 0.3395, 0.1418, 0.8783], ["C", "2i", 0.3495, 0.7545, 0.818], ["C", "2i", 0.3804, 0.0156, 0.8369], ["C", "2i", 0.4645, 0.2789, 0.8299], ["O", "2i", 0.1381, 0.8447, 0.9421], ["O", "2i", 0.1508, 0.4043, 0.1187], ["O", "2i", 0.2047, 0.1511, 0.951], ["N", "2i", 0.0892, 0.8846, 0.2118], ["N", "2i", 0.1047, 0.4996, 0.6663], ["N", "2i", 0.2251, 0.7123, 0.4467], ["N", "2i", 0.2276, 0.2451, 0.3555], ["H", "2i", 0.1035, 0.1676, 0.2136], ["H", "2i", 0.1594, 0.0886, 0.5685], ["H", "2i", 0.1627, 0.007, 0.4319], ["H", "2i", 0.2471, 0.3714, 0.4891], ["H", "2i", 0.2596, 0.7495, 0.7328], ["H", "2i", 0.2922, 0.4802, 0.2991], ["H", "2i", 0.3462, 0.6382, 0.9088], ["H", "2i", 0.3639, 0.047, 0.5041], ["H", "2i", 0.4447, 0.3489, 0.7123], ["H", "2i", 0.4514, 0.341, 0.4138], ["H", "2i", 0.4374, 0.3541, 0.8893], ["H", "2i", 0.3976, 0.7616, 0.1536], ["H", "2i", 0.4833, 0.7782, 0.7737], ["H", "2i", 0.5033, 0.0252, 0.7771]], "relaxed_in": "r²SCAN+rVV10", "starting_structure": "a measured one from the Crystallography Open Database", "slab": {"atoms": 195, "thickness_A": 17.3, "surface_cell": {"a": 9.22, "b": 12.43, "gamma": 72.0}}}, "values": {"surface_energy_J_per_m2": null, "ionisation_energy_eV": 4.73, "electron_affinity_eV": 1.74, "ionisation_energy_hse06_eV": 5.67, "electron_affinity_hse06_eV": 1.35, "gap_at_face_eV": 2.04, "empty_surface_states_below_conduction_bottom_eV": 0.95, "tensile_surface_stress_averaged_over_directions_N_per_m": 0.1, "outer_atoms_move_out_from_slab_middle_A": {"H": 0.02}, "moment_within_spheres_of_topmost_atoms_μB": {"Ni": 1.6}, "their_moment_within_spheres_in_the_crystal_μB": {"Ni": 1.65}}, "ground_state": {"method": "r²SCAN+rVV10", "program": "dft", "energy_above_hull_meV_per_atom": 192, "magnetic_order": "ferromagnetic", "kind_of_order_is_decided_in_this_method": false}, "notes_on_the_results": {"notes": ["Relaxed in a learned potential, the crystal would itself distort in this face's cell. That may have lowered the surface energy by up to 0.04 J/m², so it isn't given as a value. The slab's free planes may have distorted too, so its other values are less sure.", "Relaxing moves N atoms by up to 3.0 Å, so the values are of a face that has rearranged, and may no longer end as it was cut.", "The remaining notes are on the crystal's structure and ground state.", "Its volume ends 7% smaller than in the measured structure from which it began. The calculation leaves out thermal and zero-point expansion.", "The magnetic order is undecided, since the lowest states are too close to rank with confidence. The spins lie 7.5 Å or more apart and hardly couple, so they would be paramagnetic at all but the lowest temperatures."]}, "run_times": {"this_property": ["The learned potential PET-OMat, first guess at the structure, which DFT may not use (65 atoms): 57 s on 4 vCPUs (AMD EPYC).", "The learned potential PET-OMat, screening and relaxations of candidate slabs, 7 runs: from 8 s (at most 96 atoms) to 23 min (at most 200 atoms, 14 faces) on 16 vCPUs, summing to 48 min.", "r²SCAN+rVV10 relaxation in a fixed cell, 8 runs (spin-polarised, cell with vacuum): from 2.7 min (195 atoms, 3 k-points, 13 steps) to 12 min (325 atoms, 3 k-points, 11 steps) on 16 vCPUs (Intel Xeon), summing to 55 min.", "r²SCAN+rVV10 single point, 15 runs (spin-polarised): from 41 s (65 atoms, 30 k-points) to 5.8 min (325 atoms, 6 k-points, cell with vacuum) on 16 vCPUs, summing to 35 min.", "r²SCAN+rVV10 single point with band energies, 5 runs (spin-polarised): from 23 s (65 atoms, 18 k-points, bands at 1 k-point) to 15 min (325 atoms, 6 k-points, bands at 17 k-points, cell with vacuum) on 16 vCPUs (Intel Xeon), summing to 43 min.", "HSE06 single point with band energies (65 atoms, 18 k-points, bands at 2 k-points, spin-polarised): 50 s on 32 vCPUs (AMD EPYC).", "HSE06 single point, 4 runs (spin-polarised, cell with vacuum): from 3.1 min (130 atoms, 4 k-points) to 13 min (195 atoms, 2 k-points) on 16 vCPUs, summing to 31 min.", "Together these used 57 vCPU-hours.", "These runs were for 4 cuts of its faces together."]}}